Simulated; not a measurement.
{"formula": "Y3Au8Al3", "space_group": "C2/m", "property": "optical response and colour of a metal", "method": {"name": "r²SCAN", "program": "dft", "known_error": "In our tests on 21 metals, its reflectance near 633 nm missed the measured one by 4 percentage points in the median, but by 19 to 28 in copper, TiN and AuAl₂, and in an earlier test by 38 in VN."}, "notes": ["The spectrum is that of independent particles, without local fields or spin–orbit coupling. The free electrons' damping isn't calculated, but taken as 0.1 eV. The transitions between bands are smeared by 0.1 eV, and their lifetimes, which would smooth peaks and dips, are left out.", "A reflectance is a flat surface's at normal incidence, and the colour is that of its mirror reflection in daylight. They and ε are means over polarisations. The film is free-standing and has that mean ε, and the sunlight is AM1.5G. The sphere is far smaller than the wavelength, and a value for a range is a mean over photon energy.", "r²SCAN puts the filled d bands of Au too high, so any transitions from them begin too low, in a true metal by some tenths of an eV.", "The lowest plasmon is taken as the first energy at which ε₁ rises through zero with an ε₂ under 2, or under 5 if that zero is sharp. The strongest peak of energy loss can lie far higher. Over 8 eV ε₁ often grazes zero, so the plasmon can be many eV wide, and another zero could have counted. Its energy hasn't been tested against measurement."], "values": {"unscreened_plasma_energy_of_free_electrons_eV": 3.86, "least_unscreened_plasma_energy_over_polarisations_eV": 3.21, "polarisation_of_plasmon_and_onset": "in the direction in which the crystal conducts best", "lowest_plasmon_eV": 12.0, "interband_onset_eV": null, "reflectance_percent": {"450 nm": 53, "550 nm": 59, "633 nm": 66, "650 nm": 67}, "permittivity_at_633_nm": {"ε1": -10, "ε2": 14}, "interband_ε2": {"0.5 eV": 96, "0.75 eV": 60, "1 eV": 45, "1.25 eV": 36, "1.5 eV": 26, "2 eV": 13, "3 eV": 8.3, "5 eV": 7.6}, "plasmonic_quality_−ε1/ε2_at_633_nm": 0.72, "colour_CIELAB": {"L*": 82, "a*": 1, "b*": 7, "C*": 7}, "sunlight_absorbed_by_an_opaque_piece_percent": 34, "daylight_through_a_10_nm_film_percent": 31, "width_of_hyperbolic_range_eV": 0.0, "absorption_of_a_small_sphere_in_water_um2_per_um3": {"400 to 700 nm": 23, "700 to 1350 nm": 4.1}, "mean_interband_ε2_from_800_to_2500_nm": 49}, "structure": {"cell": {"a": 16.08, "b": 4.562, "c": 8.918, "beta": 123.18}, "sites": [["Y", "2a", 0, 0, 0], ["Y", "4i", 0.2931, 0, 0.2703], ["Au", "4i", 0.1293, 0, 0.8413], ["Au", "4i", 0.1402, 0, 0.4288], ["Au", "4i", 0.3505, 0, 0.9616], ["Au", "4i", 0.492, 0, 0.6588], ["Al", "2c", 0, 0, 0.5], ["Al", "4i", 0.3313, 0, 0.6683]], "relaxed_in": "r²SCAN", "starting_structure": "a calculated one from the Alexandria database"}, "ground_state": {"method": "r²SCAN", "program": "dft", "energy_above_hull_meV_per_atom": 5, "magnetic_order": "none"}, "notes_on_the_results": {"notes": ["The free electrons' plasma energy is 3.86 eV (4.7 along b, 3.5 perpendicular to the ab plane and 3.2 along a). The plasmon is given for light polarised in the direction in which the crystal conducts best. That polarisation's ε₁ first rises through zero at 3.20 eV, but with an ε₂ of 6.8 that is too damped to count as a plasmon. The lowest zero that is sharp, or has little loss, is the plasmon at 12.00 eV.", "For light polarised in the direction in which the crystal conducts best, the ε₂ of the transitions between bands is already over 1 at 0.3 eV, the lowest energy that is looked at, so no onset is given. A clear window, in which it stays under 1 just above the plasmon, is looked for only where the plasmon lies under 5 eV.", "At 633 nm, by axis, ε is −13 + 14i nearly perpendicular to the ab plane, −11 + 13i along b and −6.3 + 16i at 7° from a. Depending on the polarisation, the reflectance runs from 59 to 70%, a contrast of 10 points by the unrounded values.", "The absorption of a small sphere of it in water has no strong, clear peak between 0.5 and 5 eV, but rises to 64 μm² per μm³ by 5 eV. The sphere's plasmon needs ε₁ near −3.5 and a small ε₂.", "From 3.20 eV to 4.97 eV, ε₁ is negative for one polarisation and positive for another. But to count as hyperbolic it has to be larger in size than ε₂ in both, and no such range is 0.05 eV wide. Within that stretch it comes nearest at 3.48 eV, where ε is −1.4 + 7.3i at 22° from a and 1.5 + 8.4i along b."]}, "run_times": {"this_property": ["r²SCAN single point with independent-particle optics (14 atoms, 240 k-points, 193 bands, k·p interpolation between the k-points): 82 s on 16 vCPUs (AMD EPYC)."]}}